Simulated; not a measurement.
{"formula": "LiOsO3", "space_group": "R3c", "property": "phonon spectrum", "method": {"name": "harmonic phonons by finite displacements in r²SCAN", "program": "The DFT code for the forces and phonopy 4.13 for the interpolation, with our own scripts for the force constants and sums", "known_error": "In our tests of r²SCAN on magnetic insulators, mostly with a U, the highest optical frequency at Γ, without any longitudinal shift, was typically 1% from the measured one and at worst 35% (17 crystals), and the entropy, which lacks the spins' part, up to 22% too low (4)."}, "notes": ["The force constants are from frozen waves at 4 distinct wavevectors, on a superlattice that is at least 10 Å across.", "The LO–TO splitting is from Born charges and ε∞ found by perturbation theory with PBEsol+U, on the crystal as relaxed in PBEsol+U, with a U of 2.5 eV on Os, so the longitudinal modes and the highest frequency are less sure than the rest.", "The sums over the modes are given whether or not the crystal survives to each temperature, and leave out anharmonicity, thermal expansion and the spins' part.", "An instability between the calculated wavevectors could be missed, as could a weak one to a uniform strain.", "The Debye temperature is that of a Debye spectrum with the same mean frequency, and can lie far from the usual one, which rests on the sound waves.", "The dispersion's lines are in the reciprocal axes of the conventional cell, and run from Γ up to the wave that doubles the primitive cell. A point with * is interpolated, which is least sure for the lowest branches, and can make a real mode imaginary. At ζ = 0 the longitudinal modes have their shift for that direction.", "Wavevectors q are in the reciprocal axes of the conventional cell.", "The values leave out spin–orbit coupling.", "The remaining notes are on the crystal's structure and ground state.", "With spin–orbit coupling a gap in r²SCAN is usually too narrow, so it needn't be nearer the real one than the gap without.", "The magnetic orders were compared without spin–orbit coupling, which is strong on Os, and can change which is lowest.", "r²SCAN can choose the wrong magnetic order, or give one to a crystal that really has none."], "caution": "The crystal's structure or ground state is in some doubt; see the notes after the results.", "values": {"has_imaginary_modes": false, "highest_frequency_cm-1": 778, "optical_frequencies_at_gamma_cm-1": [179, 221, 221, 224, 224, 238, 273, 273, 303, 316, 316, 316, 394, 407, 410, 410, 437, 465, 465, 480, 480, 582, 625, 625, 720, 720, 778], "frequencies_at_zone_boundary_cm-1": {"q = (0, 1/2, 1)": [84, 104, 128, 169, 179, 192, 221, 242, 255, 274, 296, 304, 319, 325, 343, 357, 414, 429, 456, 470, 474, 481, 487, 491, 579, 585, 612, 721, 761, 768], "q = (1/2, 0, 1/2)": [129, 129, 139, 139, 168, 168, 246, 246, 256, 256, 306, 306, 342, 342, 372, 372, 387, 387, 441, 441, 476, 476, 496, 496, 668, 668, 682, 682, 748, 748], "q = (0, 0, 3/2)": [138, 138, 138, 138, 155, 155, 265, 265, 280, 280, 280, 280, 367, 367, 373, 373, 373, 373, 451, 451, 474, 474, 474, 474, 679, 679, 679, 679, 740, 740]}, "dispersion_cm-1": {"(ζ, 0, 0)": {"ζ = 0": [0, 0, 0, 179, 221, 221, 224, 236, 238, 273, 278, 303, 316, 316, 342, 394, 407, 410, 411, 437, 465, 480, 480, 504, 582, 625, 717, 720, 721, 778], "ζ = 3/4*": [105, 118, 140, 152, 174, 174, 244, 248, 255, 270, 290, 312, 331, 353, 355, 383, 384, 398, 444, 453, 477, 477, 482, 489, 605, 675, 675, 684, 743, 767], "ζ = 3/2": [84, 104, 128, 169, 179, 192, 221, 242, 255, 274, 296, 304, 319, 325, 343, 357, 414, 429, 456, 470, 474, 481, 487, 491, 579, 585, 612, 721, 761, 768]}, "(ζ, ζ, 0)": {"ζ = 0": [0, 0, 0, 179, 221, 221, 224, 236, 238, 273, 278, 303, 316, 316, 342, 394, 407, 410, 411, 437, 465, 480, 480, 504, 582, 625, 717, 720, 721, 778], "ζ = 1/3*": [112, 122, 135, 142, 169, 182, 233, 237, 256, 265, 296, 318, 323, 344, 368, 376, 383, 399, 453, 460, 480, 482, 492, 492, 593, 629, 656, 697, 759, 769], "ζ = 1/2": [84, 104, 128, 169, 179, 192, 221, 242, 255, 274, 296, 304, 319, 325, 343, 357, 414, 429, 456, 470, 474, 481, 487, 491, 579, 585, 612, 721, 761, 768]}, "(0, 0, ζ)": {"ζ = 0": [0, 0, 0, 179, 221, 221, 224, 224, 250, 273, 273, 303, 316, 316, 376, 394, 408, 410, 410, 437, 465, 465, 480, 480, 625, 625, 706, 720, 720, 778], "ζ = 3/4*": [78, 78, 102, 171, 182, 182, 252, 261, 261, 279, 279, 291, 335, 335, 365, 382, 400, 400, 430, 448, 468, 468, 478, 478, 640, 640, 712, 712, 714, 767], "ζ = 3/2": [138, 138, 138, 138, 155, 155, 265, 265, 280, 280, 280, 280, 367, 367, 373, 373, 373, 373, 451, 451, 474, 474, 474, 474, 679, 679, 679, 679, 740, 740]}}, "density_of_states": {"bin_width_cm-1": 40, "percent_of_modes": [0, 1, 5, 6, 7, 4, 10, 6, 9, 8, 4, 12, 7, 0, 2, 4, 3, 4, 3, 4]}, "mean_frequency_cm-1": 387, "mean_frequency_by_element_cm-1": {"Li": 371, "Os": 192, "O": 457}, "debye_temperature_of_the_mean_frequency_K": 742, "widest_gap_cm-1": 75, "branch_groups": [{"branches": 24, "range_cm-1": [0, 504], "kinetic_energy_percent": {"O": 51, "Li": 25, "Os": 24}}, {"branches": 6, "range_cm-1": [579, 778], "kinetic_energy_percent": {"O": 97}}], "zero_point_energy_meV_per_atom": 72.0, "vibrational_free_energy_meV_per_atom": {"50 K": 72, "100 K": 71, "200 K": 64, "298 K": 50, "600 K": -27, "1000 K": -184}, "vibrational_entropy_J_per_K_mol_atoms": {"50 K": 0.7, "100 K": 3.2, "200 K": 10.2, "298 K": 16.7, "600 K": 31.4, "1000 K": 43.5}, "isochoric_heat_capacity_J_per_K_mol_atoms": {"50 K": 1.8, "100 K": 6.2, "200 K": 14.1, "298 K": 18.4, "600 K": 22.9, "1000 K": 24.2}, "isochoric_specific_heat_at_298_K_J_per_g_K": 0.376, "mean_on_site_force_constant_N_per_m": {"Li": 62, "Os": 563, "O": 229}, "rms_displacement_along_one_axis_at_298_K_Å": {"Li": 0.116, "Os": 0.047, "O": 0.072}, "rms_displacement_along_one_axis_at_0_K_Å": {"Li": 0.086, "Os": 0.024, "O": 0.053}, "rms_displacement_by_axis_at_298_K_Å": {"Li": {"c": 0.144, "perpendicular to c": 0.098}, "Os": {"c": 0.048, "perpendicular to c": 0.047}, "O": {"c": 0.075, "perpendicular to c": 0.07}}}, "structure": {"cell": {"a": 5.043, "c": 13.32}, "sites": [["Li", "6a", 0, 0, 0], ["Os", "6a", 0, 0, 0.2147], ["O", "18b", 0.0393, 0.3379, 0.2949]], "relaxed_in": "r²SCAN", "starting_structure": "a calculated one from the Materials Project"}, "ground_state": {"method": "r²SCAN", "program": "dft", "energy_above_hull_meV_per_atom": 0, "magnetic_order": "antiferromagnetic"}, "notes_on_the_results": {"notes": ["The optical frequencies at Γ are without the shift of the longitudinal modes, which takes none above the highest.", "The zone's boundary is listed only where a wave doubles the cell. The softest mode there has 86% of its kinetic energy on Os and 11% on O.", "The forces are those of its calculated antiferromagnetic order at 0 K.", "The remaining notes are on the crystal's structure and ground state.", "Without a U, the gap in r²SCAN of a compound with moments on an open d shell can be several times too narrow."]}, "run_times": {"this_property": ["r²SCAN single point, 46 runs (spin-polarised): from 11 s (10 atoms, 8×8×8 k-mesh) to 69 s (20 atoms, 256 k-points) on 16 vCPUs, summing to 26 min.", "PBEsol+U single point, 3 runs (10 atoms, spin-polarised): from 8 s (98 k-points) to 19 s (432 k-points) on 4 vCPUs (AMD EPYC), summing to 45 s.", "PBEsol+U relaxation (10 atoms, 6×6×6 k-mesh, spin-polarised, 5 steps): 8 s on 16 vCPUs (AMD EPYC).", "PBEsol+U single point with band energies, 2 runs (10 atoms, 432 k-points, spin-polarised): 10 s (bands at 98 k-points) and 16 s (bands at 248 k-points) on 16 vCPUs (AMD EPYC).", "PBEsol+U single point with band energies (10 atoms, 432 k-points, bands at 60 k-points, spin-polarised): 19 s on 4 vCPUs (AMD EPYC).", "PBEsol+U DFPT permittivity and Born charges with their ground state (10 atoms, 6×6×6 k-mesh, further k-points of its own for the field's response, spin-polarised): 44 s on 16 vCPUs (AMD EPYC).", "phonopy, phonon spectrum and thermal properties from given force constants (10 atoms): 4 s on 4 vCPUs (AMD EPYC).", "phonopy, phonon density of states from given force constants (10 atoms): 2 s on 4 vCPUs (AMD EPYC).", "phonopy, phonon dispersion from given force constants (10 atoms): 2 s on 4 vCPUs (AMD EPYC).", "Together these used 7.3 vCPU-hours."]}}